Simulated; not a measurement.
{"formula": "CrNiRu", "space_group": "P2_1/m", "property": "Mössbauer parameters", "of": {"nucleus": "99Ru"}, "method": {"name": "r²SCAN", "program": "dft", "known_error": "In our tests its isomer shifts missed 11 measured ones by 0.06 mm/s on average, of a range of 1.9."}, "notes": ["The parameters are for atoms at rest. Velocities are for the γ ray of 89.4 keV. The coupling is eQVzz, for the excited level's tabulated quadrupole moment Q of +231 mb (Stone, IAEA, INDC(NDS)-0833, 2021).", "The hyperfine field rests on the calculated magnetic order, leaves out its orbital and dipolar parts, which can be as large, and isn't given as a value. In our tests on two oxides, with parallel spins, it was 0.9 and 2.9 times the measured one.", "The isomer shift is against Ru metal, from the density at the nucleus by a straight line that is fitted to the measured shifts of 11 sites. Four of those are complex ions, which we calculated in salts of our own choice. We haven't compared this nucleus's calculated couplings with measured ones.", "The gradients are those of the magnetic state, whose order, uneven filling of the orbitals or slight distortion can give a site a gradient or an asymmetry that the structure's symmetry forbids.", "The remaining notes are on the crystal's structure and ground state.", "r²SCAN puts the magnetic metals Cr, Fe and Co too low in energy beside many of their compounds, so one that has been made can seem unstable, most of all where that element is among its competing phases.", "r²SCAN can give a metal moments that are too large, or that the real one lacks, and can choose the wrong order."], "structure": {"cell": {"a": 4.477, "b": 4.138, "c": 4.56, "beta": 119.79}, "sites": [["Cr", "2e", 0.003, 0.25, 0.1768], ["Ni", "2e", 0.3505, 0.25, 0.847], ["Ru", "2e", 0.6743, 0.25, 0.489]], "relaxed_in": "r²SCAN", "starting_structure": "a calculated one from the Alexandria database"}, "values": {"sites": {"Ru": {"isomer_shift_mm_per_s": 0.06, "quadrupole_coupling_mm_per_s": 0.15, "Vzz_1e21_V_per_m2": 1.87, "asymmetry": 0.19, "Vzz_axis": "at 16° to its shortest bond (to Cr)", "contact_hyperfine_field_T": null}}}, "ground_state": {"method": "r²SCAN", "program": "dft", "energy_above_hull_meV_per_atom": 88, "magnetic_order": "antiferromagnetic"}, "notes_on_the_results": {"notes": ["At Ru the calculation gives a contact hyperfine field of size 3.4 T.", "By Löwdin's projections, Ru's d orbitals hold 7.35 electrons, and dxy + dx²−y² − (dxz + dyz)/2 − dz² is +0.02, with z along the axis of Vzz. These counts move charge from anions to cations, so they compare only between sites with like neighbours, and to about 0.03 electron. A positive imbalance makes Vzz more positive, but uneven p orbitals, which aren't counted, often outweigh it."]}, "run_times": {"this_property": ["r²SCAN single point with electric field gradients, 2 runs (12 atoms, spin-polarised): 96 s (576 k-points) and 2.5 min (1,232 k-points) on 16 vCPUs (AMD EPYC).", "r²SCAN single point (12 atoms, 576 k-points, spin-polarised): 2.0 min on 16 vCPUs (AMD EPYC).", "Together these used 98 vCPU-minutes."]}}